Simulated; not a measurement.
{"formula": "KNa3Au2P2", "space_group": "Pm", "property": "band gap", "method": {"name": "HSE06, without phonons or spin–orbit coupling, but for the values that name the coupling", "program": "dft", "known_error": "In our tests on 27 semiconductors to which it gave under 1 eV, HSE06 missed the measured gap by 0.2 eV on average."}, "notes": ["The change that spin–orbit coupling makes to the gap is from HSE06 made self-consistent with it.", "In our tests on 16 gaps under 4 eV, HSE06 with the coupling was 0.2 eV narrower than measured on average, and it can be 1 eV narrower in an ionic crystal.", "Coordinates of k are in the reciprocal axes of the conventional cell."], "values": {"band_gap_eV": 0.95, "gap_type": "indirect", "valence_top_at": "zone-boundary point k = (0.5, 0, −0.5)", "conduction_bottom_at": "Γ", "least_direct_gap_eV": 1.16, "least_direct_gap_at": "zone-boundary point k = (0.5, 0, −0.5)", "band_gap_with_spin_orbit_eV": 0.87, "least_direct_gap_with_spin_orbit_eV": 1.09}, "structure": {"cell": {"a": 5.594, "b": 5.87, "c": 5.827, "beta": 104}, "sites": [["K", "1a", 0, 0, 0], ["Na", "1a", 0.3512, 0, 0.6497], ["Na", "1b", 0.0744, 0.5, 0.3527], ["Na", "1b", 0.7074, 0.5, 0.6952], ["Au", "2c", 0.5377, 0.2535, 0.1767], ["P", "1a", 0.7858, 0, 0.4577], ["P", "1b", 0.269, 0.5, 0.8961]], "relaxed_in": "r²SCAN", "starting_structure": "a calculated one from the Open Quantum Materials Database"}, "ground_state": {"method": "r²SCAN", "program": "dft", "energy_above_hull_meV_per_atom": 28, "band_gap_eV": 0.68, "band_gap_with_spin_orbit_eV": 0.59, "magnetic_order": "none"}, "run_times": {"this_property": ["HSE06 single point with band energies, 2 runs (8 atoms): 13 s (3×3×3 k-mesh, bands at 1 k-point) and 38 s (90 k-points, bands at 7 k-points) on 16 vCPUs (Intel Xeon).", "HSE06+SOC single point with band energies (8 atoms, 3×3×3 k-mesh, bands at 1 k-point): 92 s on 16 vCPUs (Intel Xeon).", "Together these used 38 vCPU-minutes."]}}